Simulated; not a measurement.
{"formula": "C14H13N3O6", "space_group": "P2_1", "property": "orbital make-up of the electronic states", "method": {"name": "r²SCAN+rVV10, with Löwdin's projections of the states", "program": "our DFT code", "known_error": "In our tests on 61 crystals, our DFT code and VASP agreed within 0.05 eV on a centre and 1 point on a share nine times in ten, but another choice of orbitals often changes a share by 10 to 60% of itself, and typically moves a centre by 0.1 eV, or by 0.3 for an early metal's d and 0.7 for a metal's p."}, "notes": ["Our DFT code projects the states on free atoms' orbitals, made orthogonal by Löwdin's method, and our own script averages over energy, so counts and shares are approximate.", "A shell's centre is the mean energy of the middle 80% of its filled states, over all its element's atoms, and its marks are the means around their 10% and 90% points. Its count includes its share of the bonds, so a formally empty shell has one too.", "What a shell has below the lowest energy that is counted, as in the 2s bands of N, O and F, is left out, so its count can be short.", "Energies are from the valence-band top, and states are counted down to −12 eV. A shell may have gaps between its marks, so its centre is a mean and needn't be a level. Weight in a distant band can pull a mark far out, and the centre too.", "The shares of the highest filled and the lowest empty state are means over any states that are degenerate with them. Those within 0.3 eV can differ, since a flatter band nearby can outweigh that state.", "The rest of the states lies in shells that aren't named, such as most elements' outer s, or in no orbital, as between the atoms.", "The remaining notes are on the crystal's structure and ground state.", "In a crystal of molecules, the gap in r²SCAN+rVV10 was typically 35 to 45% narrower than by G₀W₀ in our tests."], "caution": "The crystal's structure or ground state is in some doubt; see the notes after the results.", "values": {"filled_shells": {"C 2p": {"electrons_per_atom": 2.7, "centre_eV": -4.53, "lower_mark_eV": -9.0, "upper_mark_eV": -0.8}, "H 1s": {"electrons_per_atom": 0.6, "centre_eV": -5.69, "lower_mark_eV": -9.6, "upper_mark_eV": -2.6}, "O 2p": {"electrons_per_atom": 4.5, "centre_eV": -3.25, "lower_mark_eV": -8.1, "upper_mark_eV": -0.7}, "N 2p": {"electrons_per_atom": 2.6, "centre_eV": -7.39, "lower_mark_eV": -8.8, "upper_mark_eV": -4.2}}, "shares_within_0.3_eV_of_the_valence_band_top_percent": {"C 2p": 79, "O 2p": 16, "H 1s": 2, "N 2p": 2, "the rest": 1}, "shares_within_0.3_eV_of_the_conduction_band_bottom_percent": {"O 2p": 42, "C 2p": 31, "N 2p": 25, "the rest": 2}, "shares_of_the_highest_filled_state_percent": {"C 2p": 92, "O 2p": 3, "H 1s": 2, "N 2p": 1, "the rest": 1}, "shares_of_the_lowest_empty_state_percent": {"O 2p": 39, "C 2p": 35, "N 2p": 24, "the rest": 2}}, "structure": {"cell": {"a": 10.051, "b": 6.241, "c": 11.417, "beta": 104.91}, "sites": [["C", "2a", 0.1024, -0.0362, 0.4891], ["C", "2a", 0.1372, 0.1319, 0.4227], ["C", "2a", 0.1554, 0.2266, 0.9615], ["C", "2a", 0.1608, 0.9512, 0.6135], ["C", "2a", 0.2062, 0.4248, 0.9399], ["C", "2a", 0.2119, 0.1077, 0.0648], ["C", "2a", 0.2259, 0.2936, 0.4802], ["C", "2a", 0.2498, 0.4843, 0.4082], ["C", "2a", 0.2523, 0.1091, 0.6712], ["C", "2a", 0.283, 0.2812, 0.6053], ["C", "2a", 0.3191, 0.5, 0.0268], ["C", "2a", 0.324, 0.1898, 0.1512], ["C", "2a", 0.3784, 0.3878, 0.132], ["C", "2a", 0.3884, 0.0608, 0.2635], ["H", "2a", 0.03, 0.8429, 0.4435], ["H", "2a", 0.0936, 0.1391, 0.3253], ["H", "2a", 0.1355, 0.8188, 0.6654], ["H", "2a", 0.1622, 0.5138, 0.858], ["H", "2a", 0.1701, 0.9533, 0.0795], ["H", "2a", 0.2039, 0.4598, 0.3118], ["H", "2a", 0.2018, 0.627, 0.4344], ["H", "2a", 0.2991, 0.0994, 0.7678], ["H", "2a", 0.3512, 0.4069, 0.6516], ["H", "2a", 0.4015, 0.6753, 0.3729], ["H", "2a", 0.4452, 0.4106, 0.392], ["H", "2a", 0.4482, 0.567, 0.5149], ["H", "2a", 0.4684, 0.4512, 0.196], ["O", "2a", 0.008, 0.9505, 0.8792], ["O", "2a", 0.0212, 0.7581, 0.212], ["O", "2a", 0.3293, 0.7966, 0.909], ["O", "2a", 0.3488, 0.8728, 0.2675], ["O", "2a", 0.4791, 0.1574, 0.344], ["O", "2a", 0.4858, 0.7618, 0.0781], ["N", "2a", 0.0388, 0.139, 0.8697], ["N", "2a", 0.3828, 0.7007, 1.0032], ["N", "2a", 0.3978, 0.5375, 0.4241]], "relaxed_in": "r²SCAN+rVV10", "starting_structure": "a measured one from the Crystallography Open Database"}, "ground_state": {"method": "r²SCAN+rVV10", "program": "our DFT code", "energy_above_hull_meV_per_atom": 377, "magnetic_order": "none"}, "notes_on_the_results": {"notes": ["The remaining notes are on the crystal's structure and ground state.", "Its volume ends 9% smaller and its cell's a ends 8% shorter than in the measured structure from which it began. The calculation leaves out thermal and zero-point expansion."]}, "run_times": {"this_property": ["Our DFT code, r²SCAN+rVV10 single point with density of states (72 atoms, 36 k-points, 270-point k-mesh for the density of states): 3.1 min on 16 vCPUs (AMD EPYC)."]}}